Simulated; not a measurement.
{"material": "amorphous SiO₂/largely crystalline HfO₂ with an oxide layer of Th, at 10.9×10¹⁴ cations/cm²", "family": "thinner and thicker dipole layers between amorphous silica and largely crystalline hafnia", "design": {"dopant": "Th", "codopant": null, "share": 50, "cations": 12}, "added_cations_1e14_per_cm2": {"Th": 10.88}, "method": "Learned potentials made this structure. NEP89 quenched the two films, and PET-MAD relaxed them, and then, with every mass set to 25 u, melted the middle of the stack at 5000 K, held it at 3200 K for 4.5 ps, cooled it to 1400 K in 9 ps and then to 100 K, and relaxed it. r²SCAN at 500 eV (PAW, Γ point, dipole correction) then relaxed it for up to 12 steps, towards 0.12 eV/Å. Atoms tagged 0 stayed where the potentials put them, and those tagged 2 moved as one body. The undoped stacks' and crystalline oxides' values were calculated beforehand in the DFT code, with the same PAW files. A threshold shift is the vacuum step of a blank, which is the same stack with a layer of HfO₂, less this stack's. The blank's layer has as many cations as this one. What HSE06 adds to the blank is taken from a blank with eight. No cell was tested for whether bonds still join the silica to the hafnia.", "check_against_measurements": "At this dose the method failed its check. With La, Al and Y, mean shifts from the blank were 0.37 V off, where predicting no shift gives 0.29, though the three came out in the measured order. From the stack with no layer, which wasn't the check's zero, they were 0.20 V off. The measured values were interpolated or scaled from other doses, and the other elements and quantities are unchecked at this one. No measured shift was compared for Th.", "limits": "There is no silicon channel, gate metal or fixed charge, and the layer was put at the interface by hand. The potentials have no explicit long-range electrostatics. PET-MAD's energies favour large dipoles more than r²SCAN's do, so it probably exaggerates differences between layers. The slab's free faces can set its gap. The melt's height is fixed by an assumed volume for each oxide, which the added thickness mostly repeats.", "note": "This is one small glass. Its step scatters from glass to glass by 0.6 to 1.2 V, depending on the layer, so only the mean of many is a prediction. A state's shares are as the DFT code divides it among the atoms, and another division would give other shares.", "zero_of_the_shifts": "The blank only adds HfO₂ to HfO₂, which should shift nothing, yet its vacuum step lies 0.41 ± 0.05 V from that of the stack with no layer, for an unknown cause. So the zero of these shifts is unsure by about that much, and those from the blank were mostly more negative than the measured ones.", "threshold_shift_of_all_cells_V": {"mean": -0.515, "standard_error": 0.069, "cells": 127, "mean_from_the_stack_with_no_layer": -0.105}, "r2SCAN": {"vacuum_step_hafnia_less_silica_eV": -1.06, "slab_gap_eV": 4.068, "highest_filled_state_shares": {"O": 0.94, "Si": 0.02, "Hf": 0.01, "Th": 0.03}, "lowest_empty_state_shares": {"O": 0.4, "Si": 0.0, "Hf": 0.57, "Th": 0.03}, "threshold_shift_V": -0.196, "largest_force_left_eV_per_angstrom": 0.221, "dopants": {"Th": {"effective_coordination_number": 5.41, "oxygen_bond_angstrom": 2.317, "share_of_its_oxygens_on_Si": 0.4, "share_of_its_oxygens_on_Hf": 0.51}}, "Si_O_Si_bridges": 38, "oxygens_on_one_Si": 20, "O_O_bonds": 0}, "HSE06_on_that_structure": {"vacuum_step_hafnia_less_silica_eV": -1.132, "slab_gap_eV": 5.108}, "structure_from_the_learned_potentials": {"cell_angstrom": [10.5, 10.5, 31.0], "elements": "O Si Si O O Si Si O O Si O O Si O O O O O Si O O O O O O O O O Si O O Si O O O Si Si O O O Si O O O Si O O Si O O Si Si Si O Si O O O O Si O O Si Si Si O Si Si O O O O Hf Hf O Hf Hf O O O Hf Hf O O O O O O O O O O Hf O O O Hf Hf Hf O O O O O O Hf O Hf O O O O O O O O O Hf Hf Hf O O O Hf O O O Hf O O Hf Hf Hf O O Hf O O Hf O O Hf O Hf Th Th O O O O Th O O O O O O Th O O Th O O O Th O Th Th O Th O O O Th O Th O O Th O", "tags": "100010111110100100110000101010101110111100001000010111000110101000100110121112112212122212122221121221112221121211222221211111121211212222111122111111111111111111111111111111111111", "positions_angstrom": [[4.965, 4.166, 13.255], [2.773, 7.508, 5.899], [5.548, 6.995, 6.703], [3.584, 1.217, 7.644], [3.286, 9.2, 15.958], [3.217, 6.475, 8.41], [10.362, 4.503, 10.265], [7.194, 8.399, 17.22], [2.708, 6.249, 14.399], [1.292, 6.588, 13.676], [0.358, 2.926, 10.15], [2.497, 7.604, 7.499], [2.49, 0.051, 15.601], [8.548, 8.969, 5.741], [0.393, 4.509, 6.478], [6.461, 9.369, 11.575], [6.854, 7.806, 7.215], [10.115, 5.268, 8.841], [3.85, 1.278, 9.242], [1.246, 10.451, 14.567], [9.142, 8.653, 8.312], [6.147, 5.694, 5.942], [2.276, 0.732, 5.512], [8.913, 0.657, 7.279], [2.441, 1.291, 10.058], [10.33, 0.14, 5.134], [4.81, 0.108, 9.904], [8.212, 4.478, 7.185], [6.882, 8.2, 12.598], [4.796, 1.503, 5.362], [1.024, 5.514, 10.801], [2.027, 4.667, 6.432], [2.943, 6.897, 9.95], [10.463, 0.259, 9.593], [4.689, 2.588, 9.704], [0.05, 9.358, 8.732], [6.06, 3.386, 9.257], [1.237, 1.024, 20.081], [7.91, 9.963, 20.02], [1.429, 7.524, 12.26], [6.69, 4.342, 6.642], [7.545, 0.778, 5.018], [4.416, 7.71, 5.747], [2.776, 3.269, 6.022], [6.294, 0.121, 10.612], [5.593, 3.934, 7.785], [2.401, 5.958, 5.464], [9.656, 5.201, 7.294], [9.346, 6.672, 6.683], [8.488, 7.936, 12.926], [8.824, 0.057, 5.746], [7.406, 1.519, 12.984], [1.482, 7.058, 10.658], [0.693, 8.241, 9.816], [1.202, 10.078, 5.839], [2.55, 5.073, 7.92], [4.798, 6.534, 8.064], [8.146, 2.928, 13.269], [6.244, 4.486, 10.366], [6.364, 1.635, 5.775], [7.526, 2.57, 9.112], [6.475, 1.238, 7.357], [0.827, 1.374, 10.464], [3.366, 1.736, 6.129], [7.773, 1.135, 8.341], [0.888, 9.844, 7.43], [8.763, 0.477, 16.454], [8.456, 7.984, 7.007], [6.737, 3.186, 5.53], [0.687, 0.92, 11.996], [7.468, 0.046, 9.494], [1.851, 8.677, 5.246], [4.652, 3.169, 21.914], [4.551, 2.14, 25.556], [6.334, 2.175, 21.232], [7.99, 3.249, 21.85], [0.794, 8.544, 21.74], [2.8, 0.992, 25.98], [0.427, 5.218, 13.561], [4.89, 10.254, 17.614], [2.798, 10.057, 24.453], [6.303, 10.056, 24.451], [9.213, 5.179, 15.922], [4.55, 3.393, 23.974], [8.886, 9.814, 15.305], [6.302, 8.683, 25.921], [9.801, 8.682, 25.932], [8.061, 8.645, 23.97], [1.997, 0.939, 16.848], [2.798, 6.244, 25.981], [9.764, 4.464, 22.257], [4.55, 0.668, 24.165], [9.798, 4.802, 24.457], [8.05, 5.921, 24.161], [6.301, 0.991, 25.979], [2.7, 9.286, 22.162], [7.996, 8.715, 21.781], [4.55, 7.39, 25.553], [4.912, 4.175, 18.095], [1.042, 8.644, 23.97], [8.053, 3.395, 23.972], [4.922, 9.559, 20.02], [4.715, 4.432, 20.314], [6.678, 3.171, 18.224], [1.049, 0.672, 24.164], [2.797, 4.804, 24.459], [4.549, 5.918, 24.166], [2.761, 5.448, 20.4], [6.33, 4.596, 22.344], [6.302, 3.432, 25.927], [9.806, 9.911, 22.295], [8.052, 0.671, 24.161], [1.226, 6.655, 20.935], [2.283, 7.398, 18.193], [1.049, 3.393, 23.977], [2.796, 8.684, 25.921], [6.3, 6.243, 25.98], [8.052, 2.138, 25.555], [6.3, 4.805, 24.456], [6.282, 5.889, 20.576], [4.551, 8.643, 23.97], [2.135, 2.931, 13.694], [8.006, 4.609, 20.32], [4.731, 5.71, 14.844], [6.368, 7.401, 21.879], [3.288, 1.81, 21.814], [9.326, 1.882, 21.303], [8.052, 7.39, 25.552], [10.154, 5.432, 18.726], [9.796, 3.43, 25.931], [9.832, 0.537, 19.832], [8.69, 8.492, 18.54], [1.047, 7.392, 25.554], [2.941, 4.533, 22.269], [9.797, 6.239, 25.982], [9.8, 10.052, 24.455], [9.8, 0.987, 25.982], [1.048, 5.919, 24.166], [4.65, 8.689, 21.77], [4.164, 2.324, 18.67], [6.204, 6.873, 12.048], [9.772, 5.838, 20.73], [2.8, 3.433, 25.932], [1.049, 2.138, 25.559], [0.073, 3.272, 14.428], [5.96, 0.922, 19.108], [10.41, 8.995, 19.922], [9.755, 7.587, 17.161], [5.802, 6.006, 18.603], [6.157, 1.311, 14.028], [8.778, 3.829, 17.682], [6.451, 1.473, 11.57], [9.103, 4.642, 11.216], [8.497, 0.366, 12.858], [6.369, 8.559, 14.106], [4.922, 7.168, 16.145], [0.87, 3.847, 16.525], [5.616, 10.083, 15.546], [9.921, 2.284, 18.688], [6.776, 5.786, 14.548], [4.025, 2.283, 13.088], [4.556, 4.293, 16.146], [0.346, 7.54, 14.634], [9.422, 10.369, 17.849], [4.37, 8.033, 18.094], [2.901, 4.836, 18.4], [1.195, 2.468, 21.878], [7.185, 4.909, 12.289], [3.728, 0.88, 14.811], [10.265, 9.63, 13.239], [7.196, 0.726, 16.9], [9.337, 1.939, 15.987], [6.321, 9.844, 22.374], [8.258, 7.306, 15.366], [1.36, 3.9, 20.242], [1.023, 6.201, 16.94], [8.129, 7.182, 20.041], [9.59, 7.34, 22.098], [1.825, 2.547, 18.277], [4.178, 7.001, 20.6]]}, "structure_after_r2SCAN": {"cell_angstrom": [10.5, 10.5, 31.0], "elements": "O Si Si O O Si Si O O Si O O Si O O O O O Si O O O O O O O O O Si O O Si O O O Si Si O O O Si O O O Si O O Si O O Si Si Si O Si O O O O Si O O Si Si Si O Si Si O O O O Hf Hf O Hf Hf O O O Hf Hf O O O O O O O O O O Hf O O O Hf Hf Hf O O O O O O Hf O Hf O O O O O O O O O Hf Hf Hf O O O Hf O O O Hf O O Hf Hf Hf O O Hf O O Hf O O Hf O Hf Th Th O O O O Th O O O O O O Th O O Th O O O Th O Th Th O Th O O O Th O Th O O Th O", "tags": "100010111110100100110000101010101110111100001000010111000110101000100110121112112212122212122221121221112221121211222221211111121211212222111122111111111111111111111111111111111111", "positions_angstrom": [[5.024, 4.153, 13.142], [2.773, 7.508, 5.899], [5.548, 6.995, 6.703], [3.584, 1.217, 7.644], [3.069, 9.022, 16.055], [3.217, 6.475, 8.41], [10.419, 4.478, 10.225], [7.335, 8.272, 17.093], [2.737, 6.198, 14.318], [1.304, 6.468, 13.594], [0.433, 2.927, 9.976], [2.497, 7.604, 7.499], [2.467, -0.124, 15.439], [8.548, 8.969, 5.741], [0.393, 4.509, 6.478], [6.41, 9.295, 11.464], [6.854, 7.806, 7.215], [10.115, 5.268, 8.841], [3.848, 1.262, 9.24], [1.224, 10.299, 14.395], [9.142, 8.653, 8.312], [6.147, 5.694, 5.942], [2.276, 0.732, 5.512], [8.913, 0.657, 7.279], [2.459, 1.241, 10.097], [10.33, 0.14, 5.134], [4.814, 0.074, 9.825], [8.212, 4.478, 7.185], [6.908, 8.112, 12.439], [4.796, 1.503, 5.362], [1.117, 5.463, 10.719], [2.027, 4.667, 6.432], [2.987, 6.919, 9.942], [10.498, 0.22, 9.658], [4.69, 2.568, 9.7], [0.05, 9.358, 8.732], [6.061, 3.375, 9.248], [1.298, 0.983, 19.935], [7.994, 9.911, 19.863], [1.464, 7.45, 12.207], [6.69, 4.342, 6.642], [7.545, 0.778, 5.018], [4.416, 7.71, 5.747], [2.776, 3.269, 6.022], [6.284, 0.073, 10.551], [5.593, 3.934, 7.785], [2.401, 5.958, 5.464], [9.656, 5.201, 7.294], [9.346, 6.672, 6.683], [8.525, 7.865, 12.7], [8.824, 0.057, 5.746], [7.421, 1.455, 12.904], [1.511, 7.026, 10.613], [0.705, 8.216, 9.789], [1.202, 10.078, 5.839], [2.55, 5.073, 7.92], [4.798, 6.534, 8.064], [8.181, 2.844, 13.176], [6.268, 4.483, 10.328], [6.364, 1.635, 5.775], [7.533, 2.56, 9.105], [6.475, 1.238, 7.357], [0.838, 1.414, 10.463], [3.366, 1.736, 6.129], [7.773, 1.135, 8.341], [0.888, 9.844, 7.43], [8.812, 0.385, 16.292], [8.456, 7.984, 7.007], [6.737, 3.186, 5.53], [0.601, 1.179, 12.033], [7.485, 0.02, 9.463], [1.851, 8.677, 5.246], [4.641, 3.162, 21.746], [4.609, 2.09, 25.391], [6.363, 2.155, 21.043], [8.017, 3.187, 21.673], [0.86, 8.467, 21.586], [2.858, 0.942, 25.815], [0.499, 5.066, 13.483], [4.976, 10.104, 17.465], [2.856, 10.008, 24.288], [6.361, 10.006, 24.286], [9.175, 5.231, 15.914], [4.608, 3.343, 23.809], [8.941, 9.729, 15.132], [6.36, 8.634, 25.756], [9.859, 8.632, 25.767], [8.119, 8.595, 23.804], [2.04, 1.001, 16.514], [2.856, 6.194, 25.816], [9.817, 4.403, 22.105], [4.608, 0.619, 24.0], [9.856, 4.753, 24.292], [8.108, 5.871, 23.996], [6.359, 0.941, 25.814], [2.769, 9.201, 22.002], [8.056, 8.663, 21.626], [4.608, 7.341, 25.388], [5.003, 4.046, 17.954], [1.1, 8.595, 23.804], [8.111, 3.345, 23.807], [4.995, 9.433, 19.857], [4.713, 4.378, 20.105], [6.752, 3.026, 18.108], [1.107, 0.622, 23.999], [2.855, 4.754, 24.294], [4.607, 5.868, 24.001], [2.779, 5.466, 20.05], [6.361, 4.554, 22.17], [6.36, 3.383, 25.762], [9.868, 9.854, 22.128], [8.11, 0.622, 23.996], [1.267, 6.568, 20.87], [2.428, 6.959, 18.428], [1.107, 3.344, 23.812], [2.854, 8.634, 25.756], [6.358, 6.193, 25.815], [8.11, 2.089, 25.39], [6.358, 4.755, 24.291], [6.322, 5.838, 20.432], [4.609, 8.593, 23.804], [2.33, 2.856, 13.774], [8.056, 4.545, 20.154], [4.796, 5.692, 14.707], [6.452, 7.336, 21.748], [3.329, 1.763, 21.66], [9.388, 1.846, 21.156], [8.11, 7.341, 25.387], [10.224, 5.39, 18.597], [9.854, 3.381, 25.766], [9.897, 0.491, 19.694], [8.823, 8.421, 18.409], [1.105, 7.342, 25.389], [2.978, 4.474, 22.107], [9.855, 6.189, 25.817], [9.858, 10.003, 24.29], [9.858, 0.938, 25.817], [1.106, 5.87, 24.001], [4.719, 8.606, 21.627], [4.236, 2.193, 18.473], [6.207, 6.794, 11.908], [9.828, 5.786, 20.599], [2.858, 3.384, 25.767], [1.107, 2.088, 25.394], [0.221, 3.001, 14.229], [6.025, 0.836, 18.985], [10.505, 8.935, 19.765], [9.941, 7.585, 17.034], [5.826, 5.929, 18.436], [6.191, 1.263, 13.97], [8.847, 3.756, 17.536], [6.425, 1.423, 11.512], [9.208, 4.552, 11.228], [8.465, 0.274, 12.711], [6.445, 8.49, 13.951], [4.994, 7.23, 15.963], [0.805, 3.788, 16.403], [5.658, 9.929, 15.414], [9.966, 2.209, 18.543], [6.83, 5.757, 14.395], [4.147, 2.202, 13.014], [4.737, 4.281, 16.0], [0.316, 7.43, 14.483], [9.491, 10.307, 17.684], [4.415, 7.943, 18.001], [2.96, 4.586, 18.117], [1.244, 2.483, 21.71], [7.238, 4.855, 12.249], [3.744, 0.494, 14.517], [10.237, 9.532, 13.069], [7.244, 0.602, 16.713], [9.375, 1.842, 15.807], [6.378, 9.793, 22.208], [8.356, 7.23, 15.272], [1.436, 3.871, 20.046], [1.072, 6.088, 16.833], [8.187, 7.128, 19.894], [9.636, 7.289, 21.957], [1.888, 2.452, 18.107], [4.29, 6.901, 20.503]]}, "run_times": ["melt and quench of 2 cells with the learned potential PET-MAD, 64 runs (180 atoms): 2,198 to 5,347 s each on 4 vCPUs (AMD EPYC, Intel Xeon).", "r²SCAN relaxation, 127 runs (180 atoms): 214 to 1,680 s each on 16 vCPUs (AMD EPYC, Intel Xeon).", "HSE06 single point, 4 runs (180 atoms): 546 to 1,137 s each on 16 vCPUs (AMD EPYC, Intel Xeon)."]}